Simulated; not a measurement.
{"formula": "Be", "space_group": "P6_3/mmc", "property": "the optical frequencies, with the atoms that move in each", "method": {"name": "lattice dynamics at Γ, starting from the crystal as relaxed in r²SCAN-L", "program": "VASP 6.6.1", "run_in": "r²SCAN-L", "as_run": ["VASP calculated the vibrations at Γ from displacements in r²SCAN-L, for the relaxed crystal."], "in_general": "The harmonic frequencies at the zone centre of the primitive cell are calculated in the ground state's own method and magnetic order, for a metal or an insulator. They leave out the longitudinal shift, anharmonicity and the rest of the zone, so they can't show that a crystal is stable. Against 15 or more crystals' measurements, r²SCAN's and HSE06's highest frequency was typically 2 or 3% off, more if soft. Our DFT code gives the force constants, or VASP the forces on displaced atoms, from which our own scripts take them. The scripts impose the crystal's symmetry and the acoustic sum rule, and find the modes."}, "notes": ["VASP calculated the vibrations at Γ from displacements in r²SCAN-L, for the relaxed crystal."], "structure": {"cell": {"a": 2.256, "c": 3.554}, "sites": [["Be", "2c", "1/3", "2/3", 0.25]], "relaxed_in": "r²SCAN-L", "starting_structure": "a measured one from the Crystallography Open Database"}, "values": {"lowest_optical_vibration_at_Γ_in_cm⁻¹": 473, "highest_vibration_at_Γ_without_the_longitudinal_shift_in_cm⁻¹": 709}, "notes_on_the_results": {"notes": ["Optical vibrations at Γ in cm⁻¹: 473 (×2), 709.", "The root mean square of all the frequencies at Γ, with the three acoustic ones as zero, is 398 cm⁻¹."]}, "run_times": {"this_calculation": ["VASP, r²SCAN-L forces in one displaced cell for Γ phonons, 2 runs (2 atoms, 15,979 k-points): 27 to 60 s each on 16 vCPUs (AMD EPYC)."]}}